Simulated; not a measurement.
{"material": "amorphous Hf₈₃Si₁₁Y₆ oxide", "family": "amorphous high-κ oxides", "design": {"base": "Hf", "second": "Y", "second_percent": 6, "third": "Si", "third_percent": 11, "fourth": null, "fourth_percent": 0, "nitrogen": 0}, "nominal_atomic_percent": {"Hf": 27.95, "O": 66.33, "Si": 3.7, "Y": 2.02}, "method": "One cell of this glass, which learned potentials quenched from the melt and DFT then relaxed. One cell's values scatter about the glass's. Springs kept the hot anions from pairing. So fast a quench leaves more disorder than a real glass has, and the composition may really crystallise or unmix. VASP then calculated the cells in r²SCAN+rVV10 at one k-point, without spin. A cell counts as relaxed if no force is over 0.15 eV/Å. A learned potential proposes how the ions follow a strain or a field, and directions in which it slides are pinned. That can leave one cell's modulus a fifth too high. The moduli are Voigt's averages, an upper bound. Neighbours are counted within 1.32 times the cation's usual distance to its three nearest anions, and their means are over the cations. The mean bond length averages each kind of bond's median. The formation energy is from the elements' crystals and molecules, whose runs had their own cutoff and k-meshes, with no correction. The electrons' responses are plain r²SCAN's. The spectrum is of independent electrons on a finer mesh, with the empty bands raised by HSE06's shift. Tauc's line is fitted where α is 30,000 to 200,000 per cm, and no gap is given where it ends well below the cells' lowest transitions. The index is at 633 nm, from ε∞ in a finite field, with that spectrum's dispersion.", "check_against_measurements": {"summary": "Against measurements on dense films and bulk glasses of oxides and oxynitrides, this method's mean error, and its root-mean-square error in a change, were: density 1% low and 5% (45 cases); Young's modulus 18% low and 21% (29 cases); index 1% high and 3% (34 cases); dielectric constant κ 3% low and 37% (76 cases); Tauc gap 13% low and 23% (31 cases, and 1 with no value). Over amorphous materials of all sorts, they were 1% high and 2% for 50 bond lengths, and 1% high and 13% for 53 coordination numbers. No formation energy or thermal conductivity was compared.", "properties": {"density": {"bar": "met", "least_change_taken_as_resolved": "12%"}, "Young's modulus": {"bar": "missed, with an error in a change of 21% (23% among films), against a bar of 11% and 64% for predicting no change", "least_change_taken_as_resolved": "26%"}, "refractive index": {"bar": "missed, with an error in a change of 4.1% among films, against a bar of 3.5% and 19% for predicting no change", "least_change_taken_as_resolved": "7%"}, "dielectric constant κ": {"bar": "missed, with an error in a change of 37% (45% among films), against a bar of 15% and 90% for predicting no change", "least_change_taken_as_resolved": "57%"}, "Tauc gap": {"bar": "missed, with an error in a change of 23%, against a bar of 9% and 39% for predicting no change", "least_change_taken_as_resolved": "26%"}, "mean bond length": {"bar": "missed, with an error in a change of 2.7% among films, against a bar of 2% and 22% for predicting no change", "least_change_taken_as_resolved": "4%"}, "mean coordination number": {"bar": "missed, with an error in a change of 13% (15% among films), against a bar of 10% and 69% for predicting no change", "least_change_taken_as_resolved": "17%"}}}, "atoms_in_the_cell": {"Hf": 28, "O": 65, "Si": 3, "Y": 2}, "density_g_per_cm3": 8.539, "youngs_modulus_gpa": 146.195, "mean_coordination": 6.061, "mean_bond_length_angstrom": 2.086, "formation_energy_ev_per_atom": -3.664, "static_dielectric_constant": 17.92, "refractive_index": 2.034, "tauc_gap_ev": 5.459, "bulk_modulus_gpa": 132.202, "shear_modulus_gpa": 55.558, "electronic_dielectric_constant": 4.021, "hse06_gap_between_levels_at_gamma_ev": 5.323, "failures": [], "structure_from_the_learned_potential": {"cubic_cell_side_angstrom": 10.72, "positions_angstrom": {"Hf": [[7.194, 4.306, 5.183], [0.304, 1.815, 1.504], [10.513, 5.027, 3.63], [10.709, 8.364, 8.003], [10.131, 3.973, 7.207], [4.227, 4.109, 3.653], [5.62, 8.951, 6.045], [7.604, 6.082, 8.121], [7.852, 0.701, 10.627], [2.447, 6.218, 1.751], [4.183, 0.401, 9.039], [0.36, 9.344, 3.042], [5.351, 7.336, 3.204], [2.554, 5.723, 8.316], [2.223, 7.365, 5.009], [4.471, 7.915, 10.516], [9.716, 1.996, 4.456], [7.322, 9.101, 8.723], [0.326, 0.804, 9.124], [3.114, 3.367, 10.656], [8.44, 0.912, 7.021], [0.095, 5.147, 10.279], [5.133, 1.373, 5.997], [8.022, 4.181, 0.095], [8.857, 7.293, 4.979], [5.829, 3.375, 8.502], [8.309, 7.756, 0.715], [1.945, 10.419, 6.448]], "O": [[6.22, 10.627, 9.559], [2.116, 1.505, 2.769], [7.263, 2.53, 9.818], [9.984, 2.104, 8.017], [0.601, 5.4, 1.807], [6.843, 3.821, 1.613], [1.514, 10.144, 1.381], [2.252, 7.779, 0.343], [5.876, 10.64, 4.838], [3.291, 5.959, 3.657], [5.046, 2.255, 2.789], [3.849, 9.815, 10.56], [2.122, 5.211, 10.529], [8.798, 7.744, 9.206], [9.899, 0.879, 0.147], [3.243, 0.967, 5.188], [0.163, 6.707, 4.741], [2.223, 0.579, 8.391], [5.328, 3.189, 5.214], [8.728, 0.398, 5.125], [5.852, 5.398, 4.027], [4.244, 10.17, 7.099], [8.676, 2.877, 6.063], [10.197, 0.531, 2.901], [6.649, 5.072, 9.601], [4.193, 8.064, 4.91], [2.581, 3.419, 4.496], [9.274, 8.695, 3.593], [0.086, 10.43, 7.305], [3.414, 4.158, 1.742], [10.442, 8.33, 1.134], [4.404, 2.035, 7.846], [8.612, 5.444, 3.903], [9.164, 4.854, 8.834], [0.999, 4.191, 8.438], [9.062, 5.893, 0.486], [10.295, 3.106, 2.851], [9.257, 8.138, 6.69], [0.039, 3.922, 5.275], [2.526, 5.923, 6.392], [6.889, 8.055, 4.691], [5.17, 9.331, 2.485], [6.44, 7.654, 7.504], [6.725, 1.906, 7.228], [4.004, 4.236, 9.058], [7.095, 10.053, 6.992], [6.398, 4.679, 7.104], [1.762, 7.759, 2.932], [1.487, 9.482, 4.683], [7.593, 2.726, 3.827], [7.174, 1.151, 1.823], [8.034, 9.716, 0.925], [4.301, 1.725, 10.655], [7.131, 7.445, 2.229], [0.63, 9.467, 9.666], [9.95, 3.441, 0.271], [0.846, 1.398, 5.212], [8.777, 10.608, 8.881], [3.863, 7.11, 8.889], [4.471, 6.756, 1.426], [1.74, 8.436, 6.919], [1.538, 2.087, 10.587], [6.478, 7.924, 10.254], [8.582, 5.555, 6.384], [0.702, 6.689, 8.858]], "Si": [[6.632, 2.508, 2.52], [2.164, 1.886, 4.364], [1.077, 8.889, 0.396]], "Y": [[3.886, 0.26, 1.783], [7.377, 9.919, 3.201]]}}, "structure_relaxed_by_dft": {"cubic_cell_side_angstrom": 10.7, "positions_angstrom": {"Hf": [[7.18, 4.288, 5.181], [0.289, 1.824, 1.49], [10.503, 5.021, 3.624], [10.683, 8.355, 7.99], [10.107, 3.97, 7.201], [4.207, 4.109, 3.664], [5.604, 8.927, 6.024], [7.574, 6.06, 8.118], [7.825, 0.676, 10.608], [2.452, 6.203, 1.743], [4.166, 0.395, 9.01], [0.362, 9.339, 3.037], [5.36, 7.316, 3.189], [2.572, 5.711, 8.309], [2.224, 7.362, 4.995], [4.478, 7.921, 10.523], [9.683, 2.001, 4.435], [7.323, 9.076, 8.676], [0.319, 0.809, 9.113], [3.115, 3.365, 10.639], [8.432, 0.908, 7.005], [0.097, 5.149, 10.265], [5.132, 1.359, 5.984], [8.012, 4.165, 0.095], [8.843, 7.276, 4.979], [5.824, 3.348, 8.5], [8.304, 7.742, 0.705], [1.927, 10.419, 6.434]], "O": [[6.208, 10.58, 9.533], [2.097, 1.508, 2.77], [7.274, 2.51, 9.803], [9.961, 2.109, 8.008], [0.601, 5.39, 1.789], [6.826, 3.813, 1.611], [1.511, 10.124, 1.38], [2.264, 7.763, 0.345], [5.849, 10.606, 4.806], [3.261, 5.947, 3.661], [5.02, 2.255, 2.798], [3.824, 9.817, 10.544], [2.128, 5.202, 10.502], [8.794, 7.722, 9.191], [9.872, 0.87, 0.147], [3.234, 0.975, 5.191], [0.166, 6.692, 4.756], [2.213, 0.586, 8.369], [5.323, 3.183, 5.205], [8.695, 0.392, 5.105], [5.842, 5.386, 4.019], [4.239, 10.143, 7.088], [8.652, 2.866, 6.061], [10.16, 0.541, 2.894], [6.628, 5.05, 9.597], [4.191, 8.048, 4.879], [2.555, 3.422, 4.498], [9.272, 8.671, 3.594], [0.067, 10.418, 7.291], [3.41, 4.152, 1.745], [10.424, 8.306, 1.122], [4.391, 2.026, 7.819], [8.603, 5.423, 3.909], [9.139, 4.842, 8.83], [1.005, 4.187, 8.415], [9.043, 5.873, 0.498], [10.263, 3.116, 2.838], [9.207, 8.149, 6.689], [0.022, 3.9, 5.262], [2.53, 5.924, 6.384], [6.887, 8.038, 4.678], [5.155, 9.296, 2.443], [6.427, 7.638, 7.474], [6.711, 1.914, 7.217], [3.993, 4.224, 9.026], [7.058, 10.063, 6.967], [6.393, 4.658, 7.101], [1.737, 7.736, 2.923], [1.504, 9.477, 4.66], [7.579, 2.714, 3.82], [7.139, 1.146, 1.81], [8.033, 9.697, 0.953], [4.33, 1.749, 10.605], [7.134, 7.421, 2.227], [0.639, 9.453, 9.643], [9.946, 3.424, 0.264], [0.828, 1.387, 5.211], [8.77, 10.575, 8.862], [3.872, 7.112, 8.892], [4.477, 6.72, 1.419], [1.725, 8.433, 6.893], [1.552, 2.068, 10.573], [6.488, 7.906, 10.229], [8.566, 5.552, 6.383], [0.71, 6.681, 8.839]], "Si": [[6.606, 2.5, 2.517], [2.147, 1.886, 4.366], [1.083, 8.869, 0.392]], "Y": [[3.883, 0.269, 1.782], [7.389, 9.907, 3.207]]}}, "run_times": ["melt and quench on the learned potential PET-MAD-S 1.6 (with VASP's single points, to correct its pressure), 6 runs (98 to 101 atoms): 5,364 to 11,746 s each on 4 vCPUs (AMD EPYC).", "r²SCAN+rVV10 relaxation in VASP, 6 runs (98 to 101 atoms): 252 to 369 s each on 16 vCPUs (AMD EPYC, Intel Xeon).", "r²SCAN response to a field in VASP, 4 runs (98 to 101 atoms): 841 to 1,843 s each on 16 vCPUs (AMD EPYC, Intel Xeon).", "r²SCAN+rVV10 force constants in VASP, 4 runs (98 to 101 atoms): 443 to 959 s each on 16 vCPUs (AMD EPYC, Intel Xeon).", "r²SCAN+rVV10 elastic constants in VASP, 6 runs (98 to 101 atoms): 785 to 1,467 s each on 16 vCPUs (AMD EPYC, Intel Xeon).", "HSE06 levels in VASP, 4 runs (98 to 101 atoms): 184 to 274 s each on 16 vCPUs (AMD EPYC).", "r²SCAN optical spectrum in VASP, 4 runs (98 to 101 atoms): 352 to 812 s each on 16 vCPUs (AMD EPYC, Intel Xeon)."]}